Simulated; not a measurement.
{"formula": "Ti2Zn", "space_group": "Cmcm", "property": "relaxed structure and formation energy", "method": {"name": "r²SCAN", "program": "dft", "known_error": "On alloys and other crystals with few anions or none in our tests, it missed measured formation enthalpies by 0.05 eV per atom and volumes by 1.5% on average. Its competing phases and elements may have used any of our builds. Put on one zero, their energies agreed within 0.13 meV per atom in nine of ten, but about one magnetic run in fifty ended in another state."}, "notes": ["The hull is built from a list of measured and predicted phases of these elements, in the same method. Most of those were relaxed by a learned potential and then loosely by DFT, which in a few left the potential's cell as it was.", "In our tests the cohesive energies of 22 transition metals missed by 0.4 eV per atom on average, and a compound carries its elements' errors in proportion.", "The states at the Fermi level are averaged over about 0.1 eV.", "A label such as Ti1 counts that element's sites, in the structure's order.", "The formation energy is relative to ω-Ti (lower in r²SCAN than its usual form) and hcp Zn.", "r²SCAN can give a metal moments that are too large, or that the real one lacks, and can choose the wrong order."], "values": {"formation_energy_eV_per_atom": -0.13, "energy_above_hull_meV_per_atom": 50, "cohesive_energy_eV_per_atom": 3.74, "band_gap_eV": 0.0, "states_at_fermi_level_per_eV_per_atom": 0.77, "unenhanced_sommerfeld_coefficient_mJ_per_K2_per_mol_of_atoms": 1.82, "density_g_per_cm3": 5.54, "volume_Å3_per_atom": 16.08, "magnetic_order": "ferromagnetic", "kind_of_order_is_decided_in_this_method": true, "net_moment_μB_per_formula_unit": 0.6, "dimensions_of_bonding": 3, "is_polar": false, "nearest_neighbours_Å": {"Ti–Zn": 2.7}, "neighbours": {"Ti1": "6 Zn (4 at 2.72 and 2 at 2.78 Å) and 8 Ti at 2.89 to 3.24 Å", "Ti2": "4 Zn (2 at 2.70 and 2 at 3.22 Å) and 10 Ti at 2.73 to 3.24 Å", "Zn": "10 Ti (8 at 2.70 to 2.78 and 2 at 3.22 Å) and 4 Zn (2 at 3.16 and 2 at 3.24 Å)"}, "lowest_mixture_of_other_formulas": [{"formula": "Ti3Zn2", "space_group": "I4/mmm", "share_of_atoms": 0.833, "formation_energy_eV_per_atom": -0.211, "structure_is_from": "OQMD"}, {"formula": "Ti", "share_of_atoms": 0.167}], "energy_above_that_mixture_meV_per_atom": 46}, "structure": {"cell": {"a": 3.245, "b": 13.608, "c": 4.371}, "sites": [["Ti", "4c", 0, 0.0818, 0.25], ["Ti", "4c", 0, 0.7577, 0.25], ["Zn", "4c", 0, 0.4163, 0.25]], "relaxed_in": "r²SCAN", "before_relaxation": {"source": "a calculated one from the Open Quantum Materials Database", "space_group": "Cmcm", "cell": {"a": 2.895, "b": 14.145, "c": 4.662}, "sites": [["Ti", "4c", 0, 0.0708, 0.25], ["Ti", "4c", 0, 0.736, 0.25], ["Zn", "4c", 0, 0.3996, 0.25]]}}, "notes_on_the_results": {"notes": ["DFT reaches this structure both by itself and after a learned potential has taken the relaxation's first steps. No distortion of lower symmetry was looked for, except any that an order of spins or orbitals brings, so the crystal may be unstable against one.", "The crystal lies 50 meV per atom above another structure of this formula, one from the Materials Project in space group I4/mmm. That structure has a formation energy of −0.180 eV per atom and 16.1 Å³ per atom, and is listed with 3 atoms in its primitive cell. On its own mesh of k-points, that structure's gap is zero in r²SCAN. The Materials Project or the COD lists a sample in that space group."]}, "run_times": {"relaxation_and_ground_state": ["The learned potential PET-MAD, first guess at the structure, which DFT may not use (6 atoms): 12 s on 4 vCPUs (AMD EPYC).", "r²SCAN single point, 37 runs: from 8 s (6 atoms, 384 k-points, light settings) to 63 s (6 atoms, 900 k-points, spin-polarised) on 4 vCPUs (Intel Xeon), summing to 18 min.", "r²SCAN single point, 28 runs (spin-polarised): from 5 s (12 atoms, 192 k-points, light settings) to 72 s (24 atoms, 96 k-points, light settings) on 16 vCPUs, summing to 10 min.", "r²SCAN relaxation, 11 runs (spin-polarised): from 9 s (6 atoms, 384 k-points, 9 steps) to 1.8 min (12 atoms, 192 k-points, 13 steps) on 16 vCPUs, summing to 5.0 min.", "r²SCAN relaxation, 3 runs (6 atoms): from 9 s (162 k-points, 2 steps) to 20 s (384 k-points, 6 steps) on 4 vCPUs (Intel Xeon), summing to 47 s.", "r²SCAN single point, 8 runs (spin-polarised, light settings): from 2.2 min (12 atoms, 200 k-points) to 5.9 min (6 atoms, 360 k-points) on 4 vCPUs (Intel Xeon), summing to 30 min.", "r²SCAN single point with band energies (6 atoms, 960 k-points, bands at 375 k-points, spin-polarised): 21 s on 16 vCPUs (Intel Xeon).", "Together these used 7.5 vCPU-hours."]}}